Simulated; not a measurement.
{"formula": "Nb3Al2", "space_group": "P4/mbm", "property": "orbital make-up of the electronic states", "method": {"name": "r²SCAN, with Löwdin's projections of the states", "program": "our DFT code", "known_error": "In our tests on 61 crystals, our DFT code and VASP agreed within 0.05 eV on a centre and 1 point on a share nine times in ten, but another choice of orbitals often changes a share by 10 to 60% of itself, and typically moves a centre by 0.1 eV, or by 0.3 for an early metal's d and 0.7 for a metal's p."}, "notes": ["Our DFT code projects the states on free atoms' orbitals, made orthogonal by Löwdin's method, and our own script averages over energy, so counts and shares are approximate.", "A shell's centre is the mean energy of the middle 80% of its filled states, over all its element's atoms, and its marks are the means around their 10% and 90% points. Its count includes its share of the bonds, so a formally empty shell has one too.", "Energies are from the Fermi level, and states are counted down to −17 eV. A shell may have gaps between its marks, so its centre is a mean and needn't be a level. Weight in a distant band can pull a mark far out, and the centre too.", "Densities of states are of both spins, and are converged to about 5%, except beside narrow peaks and in dips. Those at the Fermi level are averaged over about 0.1 eV, so beside a steep edge they take in its tail.", "The rest of the states lies in shells that aren't named, such as most elements' outer s, or in no orbital, as between the atoms. Most metals' empty p shells aren't projected on, so their neighbours' counts and shares take in part of that weight."], "structure": {"cell": {"a": 6.999, "c": 3.493}, "sites": [["Nb", "2a", 0, 0, 0], ["Nb", "4h", 0.1746, 0.6746, 0.5], ["Al", "4g", 0.3744, 0.8744, 0]], "relaxed_in": "r²SCAN", "starting_structure": "a calculated one from the Alexandria database"}, "values": {"filled_shells": {"Nb 4d": {"electrons_per_atom": 4.3, "centre_eV": -1.74, "lower_mark_eV": -4.2, "upper_mark_eV": -0.5}, "Al 3p": {"electrons_per_atom": 2.2, "centre_eV": -2.52, "lower_mark_eV": -5.5, "upper_mark_eV": -1.0}}, "states_at_the_fermi_level_per_eV_per_atom": 0.37, "mean_states_per_eV_per_atom_in_ranges_from_the_fermi_level": {"−1.5 to 0 eV": 1.05, "−0.3 to 0 eV": 0.44, "0 to 0.3 eV": 0.33, "0 to 1.5 eV": 0.53}, "shares_at_the_fermi_level_percent": {"Nb 4d": 84, "Al 3p": 8, "the rest": 8}, "states_at_the_fermi_level_per_eV_per_atom_of_its_element": {"Nb 4d": 0.52, "Al 3p": 0.071}}, "ground_state": {"method": "r²SCAN", "program": "our DFT code", "energy_above_hull_meV_per_atom": 36, "magnetic_order": "none"}, "notes_on_the_results": {"notes": ["Within 1.5 eV of the Fermi level the density of states, per eV and atom and averaged over about 0.1 eV, is highest (2.12) at −1.20 eV. It stays above half of that from −1.93 to −0.93 eV, which reaches beyond those 1.5 eV. Within 1.5 eV of the Fermi level it is lowest (0.31) at +0.25 eV."]}, "run_times": {"this_property": ["Our DFT code, r²SCAN single point with density of states (10 atoms, 250 k-points, 1,900-point k-mesh for the density of states): 13 s on 16 vCPUs (AMD EPYC)."]}}